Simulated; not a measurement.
{"formula": "CsKNi2Cl8", "space_group": "R-3", "property": "relaxed structure and formation energy", "method": {"name": "r²SCAN+U+rVV10 (U = 2.4 eV on Ni)", "program": "dft", "known_error": "On oxides and halides with a U in our tests, it missed measured formation enthalpies by 0.03 eV per atom and volumes by 2% on average. Its competing phases and elements may have used any of our builds. Put on one zero, their energies agreed within 0.13 meV per atom in nine of ten, but about one magnetic run in fifty ended in another state."}, "notes": ["A learned potential took the relaxation's first steps, and DFT finished it. No distortion of lower symmetry was looked for, except any that an order of spins or orbitals brings, so the crystal may be unstable against one.", "The hull is built from a list of measured and predicted phases of these elements, in the same method. Most of those were relaxed by a learned potential and then loosely by DFT, which in a few left the potential's cell as it was.", "The energies of the metals with a U, and of O₂, F₂ and Cl₂, each have a shift that is fitted to measured formation enthalpies.", "A label such as Cl1 counts that element's sites, in the structure's order.", "The formation energy is relative to bcc Cs, bcc K, Ni's fitted energy and Cl₂'s fitted energy.", "Our list of phases has no other structure of this formula, so none was compared.", "Its gap is called direct or indirect in the zone of the magnetic cell, which is twice as large as the crystal's primitive cell and folds its bands.", "In our tests on five chlorides and bromides, the gap in r²SCAN with a U was up to 1.5 eV too narrow.", "r²SCAN+U+rVV10 can choose the wrong magnetic order, or give one to a crystal that really has none."], "caution": "Some of these results are doubtful; see the notes after them.", "values": {"formation_energy_eV_per_atom": -1.152, "energy_above_hull_meV_per_atom": 178, "band_gap_eV": 1.62, "gap_is_direct": false, "least_direct_gap_eV": 1.64, "density_g_per_cm3": 2.71, "volume_Å3_per_atom": 29.25, "magnetic_order": "antiferromagnetic", "kind_of_order_is_decided_in_this_method": true, "net_moment_μB_per_formula_unit": 0.0, "dimensions_of_bonding": 3, "is_polar": false, "nearest_neighbours_Å": {"Ni–Cl": 2.15, "K–Cl": 3.12, "Cs–Cl": 3.54}, "neighbours": {"Cs": "12 Cl (6 at 3.54 and 6 at 3.81 Å) [CsCl₁₂ cuboctahedron]", "K": "6 Cl at 3.12 Å [KCl₆ octahedron]", "Ni": "4 Cl (1 at 2.15 and 3 at 2.16 Å) [NiCl₄ tetrahedron]", "Cl1": "1 Ni at 2.15 Å and 3 Cs at 3.81 Å", "Cl2": "1 Ni at 2.16 Å, 1 K at 3.12 Å and 1 Cs at 3.54 Å"}, "lowest_mixture_of_other_formulas": [{"formula": "CsNiCl3", "space_group": "P6_3/mmc", "share_of_atoms": 0.417, "formation_energy_eV_per_atom": -1.611, "structure_is_from": "the Materials Project"}, {"formula": "KCl3", "space_group": "Pnma", "share_of_atoms": 0.333, "formation_energy_eV_per_atom": -1.197, "structure_is_from": "our own calculations"}, {"formula": "NiCl2", "space_group": "R-3m", "share_of_atoms": 0.25, "formation_energy_eV_per_atom": -1.039, "structure_is_from": "the Materials Project"}], "energy_above_that_mixture_meV_per_atom": 178}, "structure": {"cell": {"a": 6.591, "c": 27.989}, "sites": [["Cs", "3a", 0, 0, 0], ["K", "3b", 0, 0, 0.5], ["Ni", "6c", 0, 0, 0.2557], ["Cl", "6c", 0, 0, 0.3326], ["Cl", "18f", 0.0009, 0.3906, 0.4369]], "relaxed_in": "r²SCAN+U+rVV10 (U = 2.4 eV on Ni)", "before_relaxation": {"source": "a calculated one from the Alexandria database", "space_group": "R-3", "cell": {"a": 6.789, "c": 29.796}, "sites": [["Cs", "3a", 0, 0, 0], ["K", "3b", 0, 0, 0.5], ["Ni", "6c", 0, 0, 0.254], ["Cl", "6c", 0, 0, 0.3267], ["Cl", "18f", 0.0088, 0.3925, 0.4363]]}}, "notes_on_the_results": {"notes": ["Occupations of the d shells' natural orbitals, out of 1 for each spin, with U = 2.4 eV on Ni: Ni, majority 1.00 × 5 and minority 1.00 × 2, 0.40 × 3.", "The electrons with a U may settle in several states, and this is the lowest that a search found in this cell."]}, "run_times": {"relaxation_and_ground_state": ["The learned potential PET-OMat, first guess at the structure, which DFT may not use (12 atoms): 9 s on 4 vCPUs (AMD EPYC).", "r²SCAN+U+rVV10 single point, 6 runs (12 atoms): from 9 s (25 k-points, light settings) to 25 s (32 k-points, spin-polarised) on 4 vCPUs (Intel Xeon), summing to 90 s.", "r²SCAN+U+rVV10 single point, 10 runs (spin-polarised): from 9 s (24 atoms, 16 k-points, light settings) to 43 s (24 atoms, 54 k-points) on 16 vCPUs (Intel Xeon), summing to 3.0 min.", "r²SCAN+U+rVV10 search for the lowest filling of the orbitals (12 atoms, 16 k-points, spin-polarised, light settings): 1.9 min on 4 vCPUs (Intel Xeon).", "r²SCAN+U+rVV10 search for the lowest filling of the orbitals (24 atoms, 8 k-points, spin-polarised, light settings): 24 s on 16 vCPUs (Intel Xeon).", "r²SCAN+U+rVV10 relaxation (12 atoms, 32 k-points, spin-polarised, 7 steps): 28 s on 16 vCPUs (Intel Xeon).", "r²SCAN+U+rVV10 single point with band energies, 3 runs (24 atoms, 54 k-points, spin-polarised): from 48 s (bands at 17 k-points) to 2.5 min (bands at 66 k-points) on 16 vCPUs (Intel Xeon), summing to 5.0 min.", "Together these used 2.6 vCPU-hours."]}}